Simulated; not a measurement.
{"formula": "MgAl2Se4", "space_group": "R-3m", "property": "orbital make-up of the electronic states", "method": {"name": "r²SCAN+rVV10, with Löwdin's projections of the states", "program": "our DFT code", "known_error": "In our tests on 61 crystals, our DFT code and VASP agreed within 0.05 eV on a centre and 1 point on a share nine times in ten, but another choice of orbitals often changes a share by 10 to 60% of itself, and typically moves a centre by 0.1 eV, or by 0.3 for an early metal's d and 0.7 for a metal's p."}, "notes": ["Our DFT code projects the states on free atoms' orbitals, made orthogonal by Löwdin's method, and our own script averages over energy, so counts and shares are approximate.", "A shell's centre is the mean energy of the middle 80% of its filled states, over all its element's atoms, and its marks are the means around their 10% and 90% points. Its count includes its share of the bonds, so a formally empty shell has one too.", "Energies are from the valence-band top, and states are counted down to −17 eV. A shell may have gaps between its marks, so its centre is a mean and needn't be a level. Weight in a distant band can pull a mark far out, and the centre too.", "The shares of the highest filled and the lowest empty state are means over any states that are degenerate with them. Those within 0.3 eV can differ, since a flatter band nearby can outweigh that state.", "These states are calculated without spin–orbit coupling, which would split Se 4p.", "The remaining notes are on the crystal's structure and ground state.", "The gap in r²SCAN+rVV10 is typically 20 to 30% too narrow, by our tests."], "caution": "Some of these results are doubtful; see the notes after them.", "values": {"filled_shells": {"Al 3p": {"electrons_per_atom": 1.6, "centre_eV": null, "lower_mark_eV": null, "upper_mark_eV": -2.4}, "Se 4p": {"electrons_per_atom": 4.8, "centre_eV": -2.82, "lower_mark_eV": -5.4, "upper_mark_eV": -0.9}}, "shares_within_0.3_eV_of_the_valence_band_top_percent": {"Se 4p": 96, "Al 3p": 3, "the rest": 2}, "shares_within_0.3_eV_of_the_conduction_band_bottom_percent": {"Al 3p": 19, "Se 4p": 11, "the rest": 70}, "shares_of_the_highest_filled_state_percent": {"Se 4p": 95, "Al 3p": 3, "the rest": 2}, "shares_of_the_lowest_empty_state_percent": {"Al 3p": 13, "Se 4p": 7, "the rest": 80}}, "structure": {"cell": {"a": 3.875, "c": 38.693}, "sites": [["Mg", "3a", 0, 0, 0], ["Al", "6c", 0, 0, 0.2372], ["Se", "6c", 0, 0, 0.1234], ["Se", "6c", 0, 0, 0.2962]], "relaxed_in": "r²SCAN+rVV10", "starting_structure": "a calculated one from the Materials Project"}, "ground_state": {"method": "r²SCAN+rVV10", "program": "our DFT code", "energy_above_hull_meV_per_atom": 23, "magnetic_order": "none"}, "notes_on_the_results": {"notes": ["Part of Al 3p lies far down, among the s bands, which pull its lower mark down to −13.7 eV, and can pull its centre too, which comes out at −6.39 eV, so neither is given as a value.", "The rest of the states lies in shells that aren't named, such as most elements' outer s, or in no orbital, as between the atoms. At the conduction-band bottom it is so large that the named shells are a poor description. Most metals' empty p shells aren't projected on, so their neighbours' counts and shares take in part of that weight.", "The remaining notes are on the crystal's structure and ground state.", "The crystal lies 23 meV per atom above another structure of this formula, one built by analogy with a form of ZnAl₂Se₄, in space group I-4."]}, "run_times": {"this_property": ["Our DFT code, r²SCAN+rVV10 single point with density of states (7 atoms, 8×8×8 k-mesh, 17×17×17 k-mesh for the density of states): 18 s on 16 vCPUs (AMD EPYC)."]}}